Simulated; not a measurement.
{"series": "Crystals in Pm-3m with 1 C, 3 La and 1 X in the primitive cell: Hall coefficients", "what_changes": "the element X, and at times its site or the structure's type", "about": "These values are gathered from the members' own records, and the series may have further members that aren't given here. A pair of members is compared in the methods that have both. The methods disagree on it if two put it in opposite orders, each by more than any stated margin, and it's otherwise too close to tell if one is within that margin. Signs are counted likewise. A percentage is null where the mean size is within the margin. Agreement between methods doesn't show that they're right.", "quantities": [{"quantity": "the mean weak-field Hall coefficient at 295 K, for equal mean free paths, in 1e-10 m³/C", "methods_and_checks": ["Plane-wave PAW DFT, on perfect crystals at zero pressure, some of which may really be disordered, or stable only at another pressure or temperature. The main method is r²SCAN. Every method takes the main one's 0 K lattice. The transport is semiclassical, and the scattering isn't calculated: all states are assumed to have equal paths. The mean is a third of the Hall tensor's trace, and is negative for electrons. Our Hall coefficients missed their lab check, which was fixed beforehand for equal paths. In 15 nonmagnetic compounds at room temperature, two of them silicides and none an aluminide, the main method's differed from the measured ones by a median 59%, with one sign wrong, and 5 of 14 elements' signs were wrong too. For equal times the compounds' differed by 57%, with no sign wrong. With the phonons' own scattering they differed by 39%, with no sign wrong, in the 14 that gave a value. Most of the measurements are of films or were read off figures, and three doubtful ones were left out. Other studies of three of our worst misses, which we looked for only afterwards, differ from those used by up to tenfold and lie nearer to ours, so these figures may overstate our errors up to twofold."], "members": [{"member": "La3AlC (Pm-3m)", "note": "In r²SCAN its bands' parts of the mean Hall coefficient for equal paths nearly cancel, so unequal scattering could change even its sign. In PBEsol and LAK the Hall tensor's terms change sharply with energy, which our row of energies may not resolve, so at 295 K it may be 10% off or more.", "r²SCAN": 1.2, "PBEsol": 1.15, "LAK": 3.66, "HSE06": 3.09, "r²SCAN with spin–orbit coupling": 6.01}, {"member": "La3InC (Pm-3m)", "note": "In r²SCAN its bands' parts of the mean Hall coefficient for equal paths nearly cancel, so unequal scattering could change even its sign. In LAK and HSE06 the Hall tensor's terms change sharply with energy, which our row of energies may not resolve, so at 295 K it may be 10% off or more.", "r²SCAN": 5.72, "PBEsol": 3.44, "LAK": 5.36, "HSE06": 5.8, "r²SCAN with spin–orbit coupling": 10.4}, {"member": "La3TlC (Pm-3m)", "note": "In r²SCAN its bands' parts of the mean Hall coefficient for equal paths nearly cancel, so unequal scattering could change even its sign. In HSE06 the Hall tensor's terms change sharply with energy, which our row of energies may not resolve, so at 295 K it may be 10% off or more.", "r²SCAN": 7.11, "PBEsol": 4.97, "LAK": 6.57, "HSE06": 7.36, "r²SCAN with spin–orbit coupling": 4.71}, {"member": "La3PbC (Pm-3m)", "note": "In HSE06 the program warned of a possible lower state, with a gap or unpaired spins, though true metals can get that warning too. None was searched for.", "r²SCAN": -8.33, "PBEsol": -7.53, "LAK": -8.44, "HSE06": -8.21, "r²SCAN with spin–orbit coupling": -7.25}], "agreement": {"margin": 0.05, "all methods": {"on_each_member's_sign": {"agree": 4, "disagree": 0}, "on_each_pair's_order": {"agree": 4, "disagree": 2}}, "PBEsol against r²SCAN": {"on_each_member's_sign": {"agree": 4, "disagree": 0}, "on_each_pair's_order": {"agree": 6, "disagree": 0}, "mean_difference": -0.918, "mean_absolute_difference_as_percent_of_the_mean_size": 23.6, "mean_absolute_difference_in_changes_between_members_as_percent_of_their_mean_size": 22.3}, "LAK against r²SCAN": {"on_each_member's_sign": {"agree": 4, "disagree": 0}, "on_each_pair's_order": {"agree": 6, "disagree": 0}, "mean_difference": 0.363, "mean_absolute_difference_as_percent_of_the_mean_size": 15.5, "mean_absolute_difference_in_changes_between_members_as_percent_of_their_mean_size": 18.2}, "HSE06 against r²SCAN": {"on_each_member's_sign": {"agree": 4, "disagree": 0}, "on_each_pair's_order": {"agree": 6, "disagree": 0}, "mean_difference": 0.585, "mean_absolute_difference_as_percent_of_the_mean_size": 10.5, "mean_absolute_difference_in_changes_between_members_as_percent_of_their_mean_size": 10.9}, "r²SCAN with spin–orbit coupling against r²SCAN": {"on_each_member's_sign": {"agree": 4, "disagree": 0}, "on_each_pair's_order": {"agree": 4, "disagree": 2}, "mean_difference": 2.04, "mean_absolute_difference_as_percent_of_the_mean_size": 58.0, "mean_absolute_difference_in_changes_between_members_as_percent_of_their_mean_size": 49.6}}}, {"quantity": "the mean weak-field Hall coefficient at 295 K, for equal relaxation times, in 1e-10 m³/C", "methods_and_checks": ["Plane-wave PAW DFT, on perfect crystals at zero pressure, some of which may really be disordered, or stable only at another pressure or temperature. The main method is r²SCAN. Every method takes the main one's 0 K lattice. The transport is semiclassical, and the scattering isn't calculated: all states are assumed to have equal times. The mean is a third of the Hall tensor's trace, and is negative for electrons. Our Hall coefficients missed their lab check, which was fixed beforehand for equal paths. In 15 nonmagnetic compounds at room temperature, two of them silicides and none an aluminide, the main method's differed from the measured ones by a median 59%, with one sign wrong, and 5 of 14 elements' signs were wrong too. For equal times the compounds' differed by 57%, with no sign wrong. With the phonons' own scattering they differed by 39%, with no sign wrong, in the 14 that gave a value. Most of the measurements are of films or were read off figures, and three doubtful ones were left out. Other studies of three of our worst misses, which we looked for only afterwards, differ from those used by up to tenfold and lie nearer to ours, so these figures may overstate our errors up to twofold."], "members": [{"member": "La3AlC (Pm-3m)", "note": "In r²SCAN its bands' parts of the mean Hall coefficient for equal paths nearly cancel, so unequal scattering could change even its sign. In PBEsol and LAK the Hall tensor's terms change sharply with energy, which our row of energies may not resolve, so at 295 K it may be 10% off or more.", "r²SCAN": 9.49, "PBEsol": 5.59, "LAK": 14.7, "HSE06": 11.0, "r²SCAN with spin–orbit coupling": 10.2}, {"member": "La3InC (Pm-3m)", "note": "In r²SCAN its bands' parts of the mean Hall coefficient for equal paths nearly cancel, so unequal scattering could change even its sign. In LAK and HSE06 the Hall tensor's terms change sharply with energy, which our row of energies may not resolve, so at 295 K it may be 10% off or more.", "r²SCAN": 14.7, "PBEsol": 7.77, "LAK": 17.8, "HSE06": 16.4, "r²SCAN with spin–orbit coupling": 17.2}, {"member": "La3TlC (Pm-3m)", "note": "In r²SCAN its bands' parts of the mean Hall coefficient for equal paths nearly cancel, so unequal scattering could change even its sign. In HSE06 the Hall tensor's terms change sharply with energy, which our row of energies may not resolve, so at 295 K it may be 10% off or more.", "r²SCAN": 13.0, "PBEsol": 7.85, "LAK": 15.5, "HSE06": 17.5, "r²SCAN with spin–orbit coupling": 6.11}, {"member": "La3PbC (Pm-3m)", "note": "In HSE06 the program warned of a possible lower state, with a gap or unpaired spins, though true metals can get that warning too. None was searched for.", "r²SCAN": -7.51, "PBEsol": -6.42, "LAK": -7.74, "HSE06": -7.25, "r²SCAN with spin–orbit coupling": -6.74}], "agreement": {"margin": 0.05, "all methods": {"on_each_member's_sign": {"agree": 4, "disagree": 0}, "on_each_pair's_order": {"agree": 4, "disagree": 2}}, "PBEsol against r²SCAN": {"on_each_member's_sign": {"agree": 4, "disagree": 0}, "on_each_pair's_order": {"agree": 5, "disagree": 1}, "mean_difference": -3.72, "mean_absolute_difference_as_percent_of_the_mean_size": 38.2, "mean_absolute_difference_in_changes_between_members_as_percent_of_their_mean_size": 36.1}, "LAK against r²SCAN": {"on_each_member's_sign": {"agree": 4, "disagree": 0}, "on_each_pair's_order": {"agree": 6, "disagree": 0}, "mean_difference": 2.65, "mean_absolute_difference_as_percent_of_the_mean_size": 24.7, "mean_absolute_difference_in_changes_between_members_as_percent_of_their_mean_size": 24.1}, "HSE06 against r²SCAN": {"on_each_member's_sign": {"agree": 4, "disagree": 0}, "on_each_pair's_order": {"agree": 5, "disagree": 1}, "mean_difference": 1.99, "mean_absolute_difference_as_percent_of_the_mean_size": 17.8, "mean_absolute_difference_in_changes_between_members_as_percent_of_their_mean_size": 18.4}, "r²SCAN with spin–orbit coupling against r²SCAN": {"on_each_member's_sign": {"agree": 4, "disagree": 0}, "on_each_pair's_order": {"agree": 5, "disagree": 1}, "mean_difference": -0.728, "mean_absolute_difference_as_percent_of_the_mean_size": 24.3, "mean_absolute_difference_in_changes_between_members_as_percent_of_their_mean_size": 40.2}}}, {"quantity": "the transverse magnetoresistance at 295 K, in 10 T and for a path of 10 nm, in %", "methods_and_checks": ["Plane-wave PAW DFT, on perfect crystals at zero pressure, some of which may really be disordered, or stable only at another pressure or temperature. The main method is r²SCAN. Every method takes the main one's 0 K lattice. The transport is semiclassical, and the scattering isn't calculated: all states are assumed to have equal paths. It's a mean over three axes at right angles, and has no lab check."], "members": [{"member": "La3AlC (Pm-3m)", "r²SCAN": 4.9, "PBEsol": 3.5, "LAK": 6.8, "HSE06": 5.6, "r²SCAN with spin–orbit coupling": 3.4}, {"member": "La3InC (Pm-3m)", "r²SCAN": 5.7, "PBEsol": 3.8, "LAK": 6.9, "HSE06": 6.6, "r²SCAN with spin–orbit coupling": 4.5}, {"member": "La3TlC (Pm-3m)", "r²SCAN": 5.4, "PBEsol": 3.7, "LAK": 6.6, "HSE06": 6.1, "r²SCAN with spin–orbit coupling": 3.8}, {"member": "La3PbC (Pm-3m)", "note": "In HSE06 the program warned of a possible lower state, with a gap or unpaired spins, though true metals can get that warning too. None was searched for.", "r²SCAN": 0.83, "PBEsol": 0.92, "LAK": 0.97, "HSE06": 0.75, "r²SCAN with spin–orbit coupling": 0.47}], "agreement": {"margin": 0.01, "all methods": {"on_each_member's_sign": {"agree": 4, "disagree": 0}, "on_each_pair's_order": {"agree": 5, "disagree": 1}}, "PBEsol against r²SCAN": {"on_each_member's_sign": {"agree": 4, "disagree": 0}, "on_each_pair's_order": {"agree": 6, "disagree": 0}, "mean_difference": -1.23, "mean_absolute_difference_as_percent_of_the_mean_size": 30.2, "mean_absolute_difference_in_changes_between_members_as_percent_of_their_mean_size": 41.5}, "LAK against r²SCAN": {"on_each_member's_sign": {"agree": 4, "disagree": 0}, "on_each_pair's_order": {"agree": 5, "disagree": 1}, "mean_difference": 1.11, "mean_absolute_difference_as_percent_of_the_mean_size": 26.4, "mean_absolute_difference_in_changes_between_members_as_percent_of_their_mean_size": 34.9}, "HSE06 against r²SCAN": {"on_each_member's_sign": {"agree": 4, "disagree": 0}, "on_each_pair's_order": {"agree": 6, "disagree": 0}, "mean_difference": 0.555, "mean_absolute_difference_as_percent_of_the_mean_size": 14.1, "mean_absolute_difference_in_changes_between_members_as_percent_of_their_mean_size": 19.5}, "r²SCAN with spin–orbit coupling against r²SCAN": {"on_each_member's_sign": {"agree": 4, "disagree": 0}, "on_each_pair's_order": {"agree": 6, "disagree": 0}, "mean_difference": -1.17, "mean_absolute_difference_as_percent_of_the_mean_size": 27.7, "mean_absolute_difference_in_changes_between_members_as_percent_of_their_mean_size": 26.6}}}]}